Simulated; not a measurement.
{"formula": "NiCuGa", "space_group": "Cm", "property": "orbital make-up of the electronic states", "method": {"name": "r²SCAN, with Löwdin's projections of the states", "program": "our DFT code", "known_error": "In our tests on 61 crystals, our DFT code and VASP agreed within 0.05 eV on a centre and 1 point on a share nine times in ten, but another choice of orbitals often changes a share by 10 to 60% of itself, and typically moves a centre by 0.1 eV, or by 0.3 for an early metal's d and 0.7 for a metal's p."}, "notes": ["Our DFT code projects the states on free atoms' orbitals, made orthogonal by Löwdin's method, and our own script averages over energy, so counts and shares are approximate.", "A shell's centre is the mean energy of the middle 80% of its filled states, over all its element's atoms, and its marks are the means around their 10% and 90% points. Its count includes its share of the bonds, so a formally empty shell has one too.", "Energies are from the Fermi level, and states are counted down to −12 eV, or −17 for Ga 4s and Ga 4p. A shell may have gaps between its marks, so its centre is a mean and needn't be a level. Weight in a distant band can pull a mark far out, and the centre too.", "Densities of states are of both spins, and are converged to about 5%, except beside narrow peaks and in dips. Those at the Fermi level are averaged over about 0.1 eV, so beside a steep edge they take in its tail.", "The rest of the states lies in shells that aren't named, such as most elements' outer s, or in no orbital, as between the atoms. Most metals' empty p shells aren't projected on, so their neighbours' counts and shares take in part of that weight."], "structure": {"cell": {"a": 7.306, "b": 3.886, "c": 5.031, "beta": 96.17}, "sites": [["Ni", "2a", 0, 0, 0], ["Ni", "2a", 0.3229, 0, 0.6906], ["Cu", "2a", 0.3306, 0, 0.1888], ["Cu", "2a", 0.6592, 0, 0.3628], ["Ga", "2a", 0.6664, 0, 0.8739], ["Ga", "2a", 0.9891, 0, 0.5028]], "relaxed_in": "r²SCAN", "starting_structure": "a calculated one from the Alexandria database"}, "values": {"filled_shells": {"Ni 3d": {"electrons_per_atom": 8.9, "centre_eV": -1.93, "lower_mark_eV": -3.7, "upper_mark_eV": -0.9}, "Cu 3d": {"electrons_per_atom": 9.7, "centre_eV": -3.49, "lower_mark_eV": -4.8, "upper_mark_eV": -2.0}, "Ga 4s": {"electrons_per_atom": 1.2, "centre_eV": -7.56, "lower_mark_eV": -10.4, "upper_mark_eV": -2.8}, "Ga 4p": {"electrons_per_atom": 2.6, "centre_eV": -4.33, "lower_mark_eV": -8.4, "upper_mark_eV": -1.0}}, "states_at_the_fermi_level_per_eV_per_atom": 0.41, "mean_states_per_eV_per_atom_in_ranges_from_the_fermi_level": {"−1.5 to 0 eV": 0.94, "−0.3 to 0 eV": 0.49, "0 to 0.3 eV": 0.37, "0 to 1.5 eV": 0.28}, "shares_at_the_fermi_level_percent": {"Ni 3d": 49, "Ga 4p": 26, "Cu 3d": 10, "Ga 4s": 5, "the rest": 11}, "states_at_the_fermi_level_per_eV_per_atom_of_its_element": {"Ni 3d": 0.6, "Cu 3d": 0.12, "Ga 4s": 0.058, "Ga 4p": 0.33}}, "ground_state": {"method": "r²SCAN", "program": "our DFT code", "energy_above_hull_meV_per_atom": 43, "magnetic_order": "none"}, "notes_on_the_results": {"notes": ["Within 1.5 eV of the Fermi level the density of states, per eV and atom and averaged over about 0.1 eV, is highest (2.36) at −1.45 eV. Within 1.5 eV of the Fermi level it is lowest (0.20) at the upper end of that range."]}, "run_times": {"this_property": ["Our DFT code, r²SCAN single point with density of states (6 atoms, 700 k-points, 4,693-point k-mesh for the density of states): 47 s on 16 vCPUs (AMD EPYC)."]}}